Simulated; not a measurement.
{"formula": "MoTe2", "space_group": "P2_1/m", "property": "pair of antisites", "of": {"defect": "Mo and Te on each other's sites", "charge": 0}, "method": {"name": "r²SCAN+rVV10 supercell, relaxed in a fixed cell", "program": "dft", "known_error": "It wasn't checked against measurement; in seven tests a larger cell changed it by up to 0.34 eV, and may change it by more where the two atoms aren't neighbours or leave their sites."}, "notes": ["Two nearby atoms of unlike elements, from among Mo and Te, were exchanged in a supercell of 48 atoms that repeats every 9.4 Å, and all atoms were relaxed in the fixed cell.", "An element's sites are numbered in the order in which the structure lists them.", "The values leave out spin–orbit coupling."], "values": {"energy_to_exchange_two_nearby_atoms_eV": 4.51}, "structure": {"cell": {"a": 6.321, "b": 3.493, "c": 14.178, "beta": 92.65}, "sites": [["Mo", "2e", 0.1791, 0.25, 0.4929], ["Mo", "2e", 0.6807, 0.25, 0.0074], ["Te", "2e", 0.0838, 0.25, 0.1022], ["Te", "2e", 0.4078, 0.25, 0.8549], ["Te", "2e", 0.5614, 0.25, 0.3976], ["Te", "2e", 0.9356, 0.25, 0.645]], "relaxed_in": "r²SCAN+rVV10", "starting_structure": "a calculated one from the Materials Project"}, "ground_state": {"method": "r²SCAN+rVV10", "program": "dft", "energy_above_hull_meV_per_atom": 15, "magnetic_order": "none"}, "notes_on_the_results": {"notes": ["The cheapest pair that stays exchanged is Mo1–Te3 (2.81 Å), whose exchange takes 4.51 eV.", "The mean distance to the atoms that were nearest to each site goes from 2.79 to 3.25 Å with Te on Mo1's site (3 Mo and 5 Te, which end at 2.61 to 4.03 Å) and from 2.82 to 2.65 Å with Mo on Te3's site (1 Te and 2 Mo, which end at 2.46 to 2.88 Å). The distances that shorten by 0.4 Å or more, to under 3.6 Å, are 1 Mo–Te from 3.49 to 2.67 Å, 1 Mo–Te from 3.62 to 2.77 Å, 1 Mo–Te from 3.51 to 2.79 Å, 1 Mo–Mo from 4.49 to 3.11 Å and 1 Mo–Te from 3.49 to 2.98 Å. Besides, 1 Te and 1 Mo move by 1.2 to 1.3 Å.", "A learned potential (PET-OMat) gave DFT its first guesses, and found no other low minimum by pushing the atoms around this pair, leaving aside any in which it goes back. Also relaxed: Mo2–Te1 (2.81 Å), 0.05 eV higher; Mo1–Te3 (2.82 Å), 0.59 eV higher; Mo2–Te1 (2.82 Å) from its first guess, 0.66 eV higher; Mo2–Te1 (2.82 Å) from a pushed guess, 1.37 eV higher; Mo1–Te4 (4.42 Å), 1.55 eV higher; Mo2–Te2 (4.42 Å), 1.72 eV higher. Part of that comparison is only on the relaxation's coarser k-points. Mo1–Te4 (2.70 Å) and Mo2–Te2 (2.70 Å) don't count, since on relaxing one of the two atoms goes back to its own site. Further pairs were relaxed only with that potential, which puts Mo1–Te1 (6.30 Å), Mo1–Te1 (5.55 Å), Mo2–Te3 (5.62 Å) and 5 more higher, though it can misrank them.", "The remaining notes are on the crystal's structure and ground state.", "The crystal lies 15 meV per atom above another structure of this formula, a measured one (COD 9009147) in space group P6_3/mmc."]}, "run_times": {"this_property": ["The learned potential PET-OMat, relaxations of a supercell with an antisite pair, 2 runs (48 atoms): 34 s (2 defect positions) and 69 s (14 defect positions) on 16 vCPUs (AMD EPYC).", "r²SCAN+rVV10 relaxation in a fixed cell, 13 runs (48 atoms, 16 k-points): from 89 s (6 steps) to 5.5 min (24 steps) on 16 vCPUs (AMD EPYC), summing to 36 min.", "r²SCAN+rVV10 single point, 18 runs: from 21 s (12 atoms, 480 k-points) to 3.8 min (48 atoms, 120 k-points) on 16 vCPUs (AMD EPYC), summing to 38 min.", "r²SCAN+rVV10 single point (12 atoms, 64 k-points): 17 s on 4 vCPUs (AMD EPYC).", "Together these used 20 vCPU-hours.", "Its runs, timed or not, include those on the perfect crystal."]}}